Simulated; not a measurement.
{"material": "Au(001) on TiO₂(110) (brookite structure)", "family": "metal films on oxides and halides", "design": {"metal": "Au(001)", "substrate": "brookite-TiO2(110)"}, "interface": "Au(001) on TiO₂(110) (brookite structure)", "metal_structure": "fcc", "model": "A clean film on a clean face, at 0 K. It is strained to a common cell with at least six of its atoms to a layer, and never to a smaller one or a multiple of that, even where the two lattices match, so it usually meets the face at many different sites. The work of adhesion is the work to part them, or twice the metal's surface energy if that is less. The contact angle follows from it by the Young–Dupré equation.", "method": "r²SCAN+rVV10 with PAW at 450 eV, in the DFT code. The learned potential PET-MAD searched for the face's reconstruction and the film's placing, and DFT relaxed the lowest that it found, with the ceramic's lower half held and the film's outer layers rigid. There is no dipole correction. Each material's crystal and surface energy, and an insulator's band edges, were calculated once beforehand, and aren't among this design's timed runs.", "check_against_measurements": {"summary": "The work of adhesion was compared with published wetting, mostly read at second hand (Harding 1970, Ogino 1973, Li 1992, Gladkikh 2015, and others). Nearly all is of liquid drops, whose works were divided by 0.78, the median ratio of the liquids' measured tensions to the calculated surface energies. On 46 pairs, changes were 0.73 J/m² off, against 0.84 for predicting none, but changes of substrate alone were no better than predicting none, and Fe, Co and Ni on silica came out about 1 J/m² too low. So the least change is supported only for a change of metal. A single contact angle, fitted to all pairs, does better, at 0.60. Pairs that reacted in the laboratory were left out, though some are allowed here, such as Ti on MgO. The angle was not scored, and the height and the barrier are unchecked. Three pairs that were found later, on Y₂O₃ and BaTiO₃, were missed by 0.4 to 0.6 J/m², and leave those figures nearly as they are. Only 16 of the listed crystals were compared, so the rest are unchecked, as are films of Sb, Bi and compounds.", "properties": {"work of adhesion": {"bar": "missed, with an error in a change of 0.73 J/m² where at most 0.45 was allowed, and 73% of signs right where 80% were needed", "least_change_taken_as_resolved": "0.8 J/m²"}}, "failed": {"a work of adhesion's change between two substrates": "an error in a change of 0.68 J/m², against a bar of 0.45 and 0.60 for predicting no change"}}, "warnings": ["A barrier below about 1 eV may be no barrier at all, since r²SCAN's Fermi level stops near its own conduction edge, which lies up to 0.8 eV below HSE06's.", "There is no Hubbard U, and no spin unless the metal is a magnet, so electrons that pass to the oxide's cations are poorly described."], "work_of_adhesion_J_per_m2": 0.63, "work_to_part_J_per_m2": 0.63, "work_to_part_before_sides_relax_J_per_m2": 0.69, "work_to_part_by_PET_MAD_J_per_m2": 0.25, "given_back_as_sides_relax_J_per_m2": {"film": 0.02, "ceramic": 0.05}, "contact_angle_degrees": 123, "metal_surface_energy_J_per_m2": 1.39, "ceramic_surface_energy_mean_of_both_faces_J_per_m2": 1.28, "first_layer_above_highest_ceramic_atom_angstrom": 2.12, "first_layer_to_nearest_ceramic_atom": {"Au–Ti": {"least_angstrom": 2.92, "mean_angstrom": 3.47, "film_atoms": 13, "film_atoms_near_the_least": 4, "near_means_within_angstrom": 0.35}, "Au–O": {"least_angstrom": 2.34, "mean_angstrom": 2.82, "film_atoms": 13, "film_atoms_near_the_least": 5, "near_means_within_angstrom": 0.35}}, "in_the_top_angstrom_of_a_cell_of_the_bare_face": "7 O and 2 Ti", "area_angstrom2": 114.3, "film_principal_strains": [0.0414, 0.0047], "angle_as_laid_between_film_shortest_in_plane_bond_and_face_shortest_repeat_degrees": 32.7, "k_mesh": [3, 3, 1], "electron_barrier_with_HSE06_edges_eV": 0.51, "ceramic_HSE06_gap_on_its_mesh_eV": 3.87, "barrier_range_over_the_middle_atoms_eV": 1.31, "barrier_definition": "The bulk's HSE06 conduction edge, lined up on the electrostatic potential at the slab's middle atoms, less the slab's r²SCAN+rVV10 Fermi level. The range is the span of those atoms' line-ups. That span is between single sites of a thin, relaxed slab, and isn't the mean's error. In 173 test designs the innermost atoms alone moved the mean by at most about 0.25 eV.", "bulk_HSE06_and_r2SCAN_edges_seconds_on_16_CPUs": 169, "crystals": ["TiO₂ is indexed in Pbca, with a = 5.121 Å, b = 9.170 Å, c = 5.443 Å, as DFT relaxed it. It started from the Crystallography Open Database's entry 9009087, which PET-MAD relaxed first."], "structure_relaxed_by_PET_MAD": {"cell_angstrom": [[-10.503, 0.0, 0.0], [0.0, -10.887, 0.0], [0.0, 0.0, 27.254]], "elements": ["Ti", "Ti", "O", "O", "O", "O", "O", "O", "Ti", "Ti", "O", "O", "O", "O", "Ti", "Ti", "O", "O", "O", "O", "O", "O", "Ti", "Ti", "Ti", "Ti", "O", "O", "O", "O", "O", "O", "Ti", "Ti", "O", "O", "O", "O", "Ti", "Ti", "O", "O", "O", "O", "O", "O", "Ti", "Ti", "Ti", "Ti", "O", "O", "O", "O", "O", "O", "Ti", "Ti", "O", "O", "O", "O", "Ti", "Ti", "O", "O", "O", "O", "O", "O", "Ti", "Ti", "Ti", "Ti", "O", "O", "O", "O", "O", "O", "Ti", "Ti", "O", "O", "O", "O", "Ti", "Ti", "O", "O", "O", "O", "O", "O", "Ti", "Ti", "Au", "Au", "Au", "Au", "Au", "Au", "Au", "Au", "Au", "Au", "Au", "Au", "Au", "Au", "Au", "Au", "Au", "Au", "Au", "Au", "Au", "Au", "Au", "Au", "Au", "Au", "Au", "Au", "Au", "Au", "Au", "Au", "Au", "Au", "Au", "Au", "Au", "Au", "Au", "Au", "Au", "Au", "Au", "Au", "Au", "Au", "Au", "Au", "Au", "Au", "Au", "Au"], "positions_angstrom": [[-10.172, -2.508, 6.616], [-10.172, -7.952, 6.616], [-6.05, -3.469, 5.5], [-6.05, -8.912, 5.5], [-0.985, -1.722, 5.784], [-0.985, -7.165, 5.784], [-8.752, -1.13, 5.97], [-8.752, -6.573, 5.97], [-4.798, -4.647, 6.253], [-4.798, -10.09, 6.253], [-8.629, -3.579, 6.11], [-8.629, -9.022, 6.11], [-3.241, -0.242, 6.058], [-3.241, -5.685, 6.058], [-7.122, -2.26, 6.277], [-7.122, -7.703, 6.277], [-3.63, -3.197, 6.528], [-3.63, -8.641, 6.528], [-0.433, -4.45, 6.458], [-0.433, -9.893, 6.458], [-6.075, -0.734, 6.454], [-6.075, -6.177, 6.454], [-1.69, -0.36, 6.922], [-1.69, -5.804, 6.922], [-9.16, -5.135, 7.065], [-9.16, -10.578, 7.065], [-5.045, -4.544, 8.089], [-5.045, -9.988, 8.089], [-10.273, -1.01, 7.96], [-10.273, -6.454, 7.96], [-7.306, -2.22, 8.161], [-7.306, -7.663, 8.161], [-3.476, -3.119, 8.275], [-3.476, -8.562, 8.275], [-7.833, -4.935, 8.415], [-7.833, -10.378, 8.415], [-1.94, -2.015, 8.383], [-1.94, -7.458, 8.383], [-6.151, -0.538, 8.569], [-6.151, -5.982, 8.569], [-2.271, -4.778, 8.569], [-2.271, -10.222, 8.569], [-9.879, -3.437, 8.496], [-9.879, -8.88, 8.496], [-4.76, -1.816, 8.73], [-4.76, -7.26, 8.73], [-0.387, -2.206, 9.452], [-0.387, -7.649, 9.452], [-8.133, -3.238, 9.537], [-8.133, -8.681, 9.537], [-3.766, -3.624, 10.277], [-3.762, -9.067, 10.276], [-9.139, -2.017, 10.526], [-9.143, -7.46, 10.524], [-6.249, -0.681, 10.438], [-6.248, -6.124, 10.434], [-2.38, -4.902, 10.41], [-2.378, -10.346, 10.413], [-6.578, -3.431, 10.643], [-6.578, -8.877, 10.636], [-0.685, -0.519, 10.597], [-0.692, -5.964, 10.597], [-5.034, -2.319, 10.722], [-5.036, -7.763, 10.715], [-1.202, -3.244, 10.852], [-1.19, -8.693, 10.851], [-8.728, -4.456, 11.05], [-8.723, -9.892, 11.066], [-3.475, -0.888, 10.943], [-3.477, -6.334, 10.932], [-9.86, -0.334, 11.906], [-9.857, -5.779, 11.893], [-6.841, -5.09, 12.025], [-6.842, -10.534, 12.02], [-2.458, -4.706, 12.571], [-2.45, -10.146, 12.573], [-8.059, -1.005, 12.563], [-8.055, -6.455, 12.546], [-4.895, -2.222, 12.495], [-4.892, -7.669, 12.483], [-1.384, -3.229, 12.725], [-1.382, -8.671, 12.725], [-5.293, -5.154, 12.914], [-5.298, -10.593, 12.914], [-10.371, -1.875, 12.905], [-10.36, -7.315, 12.916], [-3.754, -0.783, 12.8], [-3.755, -6.226, 12.783], [-10.27, -4.334, 13.009], [-10.262, -9.777, 13.03], [-7.546, -3.753, 13.277], [-7.523, -9.174, 13.286], [-2.446, -1.971, 13.532], [-2.44, -7.401, 13.52], [-8.85, -2.949, 12.391], [-8.838, -8.38, 12.4], [-17.22, -8.889, 15.599], [-10.744, -9.708, 15.698], [-8.344, -11.46, 15.707], [-14.865, -10.66, 15.653], [-12.328, -12.152, 15.691], [-9.959, -13.898, 15.778], [-7.551, -15.623, 15.667], [-16.403, -13.115, 15.673], [-14.073, -14.892, 15.709], [-11.574, -16.345, 15.753], [-9.196, -7.188, 15.717], [-15.65, -17.31, 15.685], [-13.298, -8.219, 15.673], [-7.164, -6.825, 17.656], [-11.221, -7.653, 17.654], [-8.739, -9.315, 17.658], [-15.278, -8.521, 17.654], [-12.83, -10.157, 17.659], [-10.393, -11.808, 17.692], [-7.929, -13.514, 17.688], [-16.855, -10.999, 17.667], [-14.417, -12.695, 17.652], [-12.04, -14.32, 17.682], [-9.559, -16.014, 17.7], [-16.062, -15.21, 17.686], [-13.621, -16.92, 17.67], [-17.263, -8.913, 19.704], [-10.799, -9.751, 19.704], [-8.376, -11.426, 19.704], [-14.839, -10.588, 19.704], [-12.415, -12.263, 19.704], [-9.992, -13.938, 19.704], [-7.568, -15.613, 19.704], [-16.455, -13.1, 19.704], [-14.031, -14.775, 19.704], [-11.607, -16.45, 19.704], [-9.184, -7.238, 19.704], [-15.647, -17.288, 19.704], [-13.223, -8.076, 19.704], [-7.164, -6.82, 21.754], [-11.203, -7.657, 21.754], [-8.78, -9.332, 21.754], [-15.243, -8.494, 21.754], [-12.819, -10.169, 21.754], [-10.395, -11.844, 21.754], [-7.972, -13.519, 21.754], [-16.859, -11.007, 21.754], [-14.435, -12.682, 21.754], [-12.011, -14.357, 21.754], [-9.588, -16.032, 21.754], [-16.051, -15.194, 21.754], [-13.627, -16.869, 21.754]]}, "structure_relaxed_by_DFT": {"cell_angstrom": [[-10.503, 0.0, 0.0], [0.0, -10.887, 0.0], [0.0, 0.0, 27.254]], "elements": ["Ti", "Ti", "O", "O", "O", "O", "O", "O", "Ti", "Ti", "O", "O", "O", "O", "Ti", "Ti", "O", "O", "O", "O", "O", "O", "Ti", "Ti", "Ti", "Ti", "O", "O", "O", "O", "O", "O", "Ti", "Ti", "O", "O", "O", "O", "Ti", "Ti", "O", "O", "O", "O", "O", "O", "Ti", "Ti", "Ti", "Ti", "O", "O", "O", "O", "O", "O", "Ti", "Ti", "O", "O", "O", "O", "Ti", "Ti", "O", "O", "O", "O", "O", "O", "Ti", "Ti", "Ti", "Ti", "O", "O", "O", "O", "O", "O", "Ti", "Ti", "O", "O", "O", "O", "Ti", "Ti", "O", "O", "O", "O", "O", "O", "Ti", "Ti", "Au", "Au", "Au", "Au", "Au", "Au", "Au", "Au", "Au", "Au", "Au", "Au", "Au", "Au", "Au", "Au", "Au", "Au", "Au", "Au", "Au", "Au", "Au", "Au", "Au", "Au", "Au", "Au", "Au", "Au", "Au", "Au", "Au", "Au", "Au", "Au", "Au", "Au", "Au", "Au", "Au", "Au", "Au", "Au", "Au", "Au", "Au", "Au", "Au", "Au", "Au", "Au"], "positions_angstrom": [[-10.172, -2.508, 6.616], [-10.172, -7.952, 6.616], [-6.05, -3.469, 5.5], [-6.05, -8.912, 5.5], [-0.985, -1.722, 5.784], [-0.985, -7.165, 5.784], [-8.752, -1.13, 5.97], [-8.752, -6.573, 5.97], [-4.798, -4.647, 6.253], [-4.798, -10.09, 6.253], [-8.629, -3.579, 6.11], [-8.629, -9.022, 6.11], [-3.241, -0.242, 6.058], [-3.241, -5.685, 6.058], [-7.122, -2.26, 6.277], [-7.122, -7.703, 6.277], [-3.63, -3.197, 6.528], [-3.63, -8.641, 6.528], [-0.433, -4.45, 6.458], [-0.433, -9.893, 6.458], [-6.075, -0.734, 6.454], [-6.075, -6.177, 6.454], [-1.69, -0.36, 6.922], [-1.69, -5.804, 6.922], [-9.16, -5.135, 7.065], [-9.16, -10.578, 7.065], [-5.045, -4.544, 8.089], [-5.045, -9.988, 8.089], [-10.273, -1.01, 7.96], [-10.273, -6.454, 7.96], [-7.306, -2.22, 8.161], [-7.306, -7.663, 8.161], [-3.476, -3.119, 8.275], [-3.476, -8.562, 8.275], [-7.833, -4.935, 8.415], [-7.833, -10.378, 8.415], [-1.94, -2.015, 8.383], [-1.94, -7.458, 8.383], [-6.151, -0.538, 8.569], [-6.151, -5.982, 8.569], [-2.271, -4.778, 8.569], [-2.271, -10.222, 8.569], [-9.879, -3.437, 8.496], [-9.879, -8.88, 8.496], [-4.76, -1.816, 8.73], [-4.76, -7.26, 8.73], [-0.387, -2.206, 9.452], [-0.387, -7.649, 9.452], [-8.133, -3.238, 9.537], [-8.133, -8.681, 9.537], [-3.745, -3.599, 10.281], [-3.74, -9.041, 10.282], [-9.135, -1.99, 10.503], [-9.139, -7.435, 10.502], [-6.246, -0.655, 10.419], [-6.245, -6.096, 10.417], [-2.372, -4.908, 10.427], [-2.366, -10.345, 10.434], [-6.566, -3.39, 10.626], [-6.562, -8.837, 10.614], [-0.686, -0.512, 10.567], [-0.691, -5.954, 10.572], [-5.004, -2.294, 10.743], [-5.007, -7.74, 10.738], [-1.181, -3.238, 10.843], [-1.165, -8.683, 10.85], [-8.708, -4.432, 11.024], [-8.699, -9.875, 11.031], [-3.495, -0.862, 10.934], [-3.503, -6.305, 10.929], [-9.837, -0.33, 11.874], [-9.836, -5.774, 11.874], [-6.829, -5.059, 11.995], [-6.826, -10.505, 11.994], [-2.434, -4.71, 12.53], [-2.42, -10.154, 12.54], [-8.055, -0.986, 12.544], [-8.052, -6.433, 12.523], [-4.909, -2.184, 12.513], [-4.904, -7.63, 12.504], [-1.359, -3.228, 12.738], [-1.357, -8.664, 12.76], [-5.277, -5.082, 12.86], [-5.272, -10.526, 12.851], [-10.371, -1.865, 12.868], [-10.356, -7.306, 12.887], [-3.747, -0.742, 12.819], [-3.758, -6.176, 12.809], [-10.22, -4.337, 12.98], [-10.198, -9.778, 12.991], [-7.521, -3.724, 13.242], [-7.488, -9.138, 13.234], [-2.447, -1.98, 13.455], [-2.429, -7.379, 13.441], [-8.828, -2.923, 12.373], [-8.818, -8.36, 12.373], [-17.259, -8.878, 15.517], [-10.812, -9.644, 15.564], [-8.369, -11.446, 15.593], [-14.87, -10.664, 15.508], [-12.352, -12.098, 15.597], [-10.013, -13.861, 15.64], [-7.593, -15.622, 15.57], [-16.41, -13.115, 15.553], [-14.1, -14.908, 15.577], [-11.603, -16.292, 15.622], [-9.244, -7.149, 15.593], [-15.654, -17.315, 15.54], [-13.346, -8.216, 15.582], [-7.184, -6.812, 17.497], [-11.243, -7.618, 17.504], [-8.78, -9.3, 17.495], [-15.313, -8.511, 17.513], [-12.854, -10.144, 17.535], [-10.394, -11.781, 17.54], [-7.953, -13.503, 17.52], [-16.872, -10.988, 17.505], [-14.445, -12.693, 17.5], [-12.072, -14.288, 17.528], [-9.59, -15.988, 17.55], [-16.085, -15.202, 17.527], [-13.636, -16.91, 17.52], [-17.286, -8.898, 19.492], [-10.822, -9.736, 19.492], [-8.399, -11.41, 19.492], [-14.862, -10.573, 19.492], [-12.438, -12.248, 19.492], [-10.015, -13.923, 19.492], [-7.591, -15.598, 19.492], [-16.478, -13.085, 19.492], [-14.054, -14.76, 19.492], [-11.63, -16.435, 19.492], [-9.207, -7.223, 19.492], [-15.67, -17.272, 19.492], [-13.246, -8.061, 19.492], [-7.187, -6.804, 21.542], [-11.226, -7.642, 21.542], [-8.803, -9.317, 21.542], [-15.266, -8.479, 21.542], [-12.842, -10.154, 21.542], [-10.418, -11.829, 21.542], [-7.995, -13.504, 21.542], [-16.882, -10.992, 21.542], [-14.458, -12.666, 21.542], [-12.034, -14.341, 21.542], [-9.611, -16.016, 21.542], [-16.074, -15.179, 21.542], [-13.65, -16.854, 21.542]]}, "run_times": ["search of a film's placings with PET-MAD (148 atoms): 92 s on 16 vCPUs (AMD EPYC).", "r²SCAN+rVV10 relaxation of a slab, 5 runs (52 to 148 atoms): 146 to 579 s each on 16 vCPUs (Intel Xeon).", "r²SCAN+rVV10 levels of a slab (148 atoms): 283 s on 16 vCPUs (Intel Xeon)."]}